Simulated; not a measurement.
{"formula": "Ta5Mo3", "space_group": "C2/m", "property": "electric field gradients and quadrupole couplings", "method": {"name": "r²SCAN", "program": "dft", "known_error": "In our tests on 74 crystals, 83 quadrupole couplings of various elements lay typically 10% from the measured ones, and within 25% four times in five, though small ones can be far off."}, "notes": ["The gradients are for atoms at rest. Vzz is the tensor's principal value of largest size. A coupling is the size of eQVzz/h, for the isotope's tabulated quadrupole moment Q (Stone, IAEA, INDC(NDS)-0833, 2021). A site's number counts its element's sites in the structure's order.", "Spin–orbit coupling is left out, which can move the gradients at and beside Ta. In our tests it moved some heavy elements' by next to nothing, and Bi's in Bi₂Se₃ by over half."], "caution": "Some of these results are doubtful; see the notes after them.", "structure": {"cell": {"a": 10.292, "b": 3.221, "c": 9.259, "beta": 117.54}, "sites": [["Ta", "2a", 0, 0, 0], ["Ta", "4i", 0.2559, 0, 0.3725], ["Ta", "4i", 0.4957, 0, 0.2564], ["Mo", "2c", 0, 0, 0.5], ["Mo", "4i", 0.2531, 0, 0.8822]], "relaxed_in": "r²SCAN", "starting_structure": "a calculated one from the Alexandria database"}, "values": {"sites": {"Ta1": {"Vzz_1e21_V_per_m2": -3.19, "asymmetry": 0.47, "isotope": "181Ta", "quadrupole_coupling_size_MHz": 244, "highest_NQR_line_MHz": 51.1}, "Ta2": {"Vzz_1e21_V_per_m2": -1.15, "asymmetry": 0.7, "isotope": "181Ta", "quadrupole_coupling_size_MHz": 88.2, "highest_NQR_line_MHz": 17.9}, "Ta3": {"Vzz_1e21_V_per_m2": 1.88, "asymmetry": 0.84, "isotope": "181Ta", "quadrupole_coupling_size_MHz": 144, "highest_NQR_line_MHz": 28.6}, "Mo1": {"Vzz_1e21_V_per_m2": 1.52, "asymmetry": 0.96, "Vzz_axis": "at 53° to its shortest bond (to Ta)", "isotope": "95Mo", "quadrupole_coupling_size_MHz": 0.809, "highest_NQR_line_MHz": 0.215}, "Mo2": {"Vzz_1e21_V_per_m2": -1.01, "asymmetry": 0.35, "Vzz_axis": "at 50° to its shortest bond (to Mo)", "isotope": "95Mo", "quadrupole_coupling_size_MHz": 0.537, "highest_NQR_line_MHz": 0.157}}}, "ground_state": {"method": "r²SCAN", "program": "dft", "energy_above_hull_meV_per_atom": 14, "magnetic_order": "none"}, "notes_on_the_results": {"notes": ["By Löwdin's projections, Mo1's d orbitals hold 5.48 electrons, and dxy + dx²−y² − (dxz + dyz)/2 − dz² is −0.01, with z along the axis of Vzz; Mo2's d orbitals hold 5.38 electrons, and dxy + dx²−y² − (dxz + dyz)/2 − dz² is 0.00, with z along the axis of Vzz. These counts move charge from anions to cations, so they compare only between sites with like neighbours, and to about 0.03 electron. A positive imbalance makes Vzz more positive, but uneven p orbitals, which aren't counted, often outweigh it.", "At Ta1, Ta2 and Ta3, a coarser mesh of k-points may change the gradient by up to a quarter, or by 0.04 × 10²¹ V/m² where it is small.", "Where the asymmetry is near 1, Vzz's sign and axis say little.", "The remaining notes are on the crystal's structure and ground state.", "Another structure of this formula, one from OQMD in space group P4/mmm, lies 14 meV per atom below the crystal."]}, "run_times": {"this_property": ["r²SCAN single point with electric field gradients, 2 runs (8 atoms): 19 s (1,470 k-points) and 50 s (3,000 k-points) on 16 vCPUs (Intel Xeon).", "r²SCAN single point (8 atoms, 675 k-points): 19 s on 16 vCPUs (Intel Xeon).", "Together these used 23 vCPU-minutes."]}}